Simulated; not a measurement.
{"formula": "Li2CdSn", "space_group": "F-43m", "property": "band gap", "method": {"name": "HSE06, without phonons or spin–orbit coupling, but for the values that name the coupling", "program": "dft", "known_error": "In our tests HSE06 closed several narrow gaps, of up to 0.3 eV, and an optical one of 0.75 eV. A zero can also be false where the real crystal has a lower symmetry."}, "caution": "The crystal's structure or ground state is in some doubt; see the notes after the results.", "structure": {"cell": {"a": 6.768}, "sites": [["Li", "4a", 0, 0, 0], ["Li", "4c", 0.25, 0.25, 0.25], ["Cd", "4b", 0.5, 0.5, 0.5], ["Sn", "4d", 0.75, 0.75, 0.75]], "relaxed_in": "r²SCAN", "starting_structure": "a calculated one from the Materials Cloud three-dimensional crystals database, as copied in the data set Massive Atomic Diversity"}, "values": {"band_gap_eV": 0.0, "band_gap_with_spin_orbit_eV": 0.0}, "ground_state": {"method": "r²SCAN", "program": "dft", "energy_above_hull_meV_per_atom": 0, "band_gap_eV": 0.0, "band_gap_with_spin_orbit_eV": 0.0, "magnetic_order": "none"}, "notes_on_the_results": {"notes": ["The valence and conduction bands overlap, by at least 0.10 eV.", "When HSE06 is made self-consistent with spin–orbit coupling, any gap is still under 0.05 eV.", "The remaining notes are on the crystal's structure and ground state.", "Learned potentials relaxed some other structures of this formula and put them higher, and DFT didn't calculate them, so one may still be lower.", "The ground state's bands, in r²SCAN, touch or overlap only slightly, and that functional can close a real gap."]}, "run_times": {"this_property": ["HSE06 single point with band energies (4 atoms, 6×6×6 k-mesh, bands at 3 k-points): 22 s on 16 vCPUs (AMD EPYC).", "HSE06+SOC single point (4 atoms, 6×6×6 k-mesh): 37 s on 16 vCPUs (AMD EPYC).", "Together these used 16 vCPU-minutes."]}}